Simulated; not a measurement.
{"series": "A molecule breaks one of a surface atom's bonds (the etchant: HF; the proton's relay: HF; the surface: α-cristobalite SiO₂(101) with 4.9 single silanols per nm²; the site: 1; the atom's end groups: F; the atom's bonds to the solid: 3; the kind of bond: one to the solid)", "what_changes": "the atom's replaced neighbours, and where an atom has unlike bonds the one that breaks", "about": "These values are gathered from the members' own records, and the series may have further members that aren't given here. A pair of members is compared in the methods that have both. The methods disagree on it if two put it in opposite orders, each by more than any stated margin, and it's otherwise too close to tell if one is within that margin. Signs are counted likewise. A percentage is null where the mean size is within the margin. Agreement between methods doesn't show that they're right.", "quantities": [{"quantity": "the barrier from the lowest earlier minimum on the surface to the saddle, in eV", "methods_and_checks": ["Plane-wave PAW DFT on slabs in VASP 6.6.1, with no zero-point terms. A learned potential proposed the structures, r²SCAN+rVV10 converged them, and any other method is a single point on those. Where 17 saddles from the same search were set against experiments, mostly for small molecules on silicon and metals, r²SCAN+rVV10's energy from the gas was off by 0.38 eV on average (70% of their mean size), and too low in 16. Against seven measured activation energies of eliminations from silanes, halodisilanes and germanes in the gas, r²SCAN+rVV10 with zero-point terms was off by 0.18 eV on average (8%), and missed our mark on the changes between like reactions (0.28 eV off, or about 100% of their mean size). On those molecules ωB97M-V (7%) and CCSD(T) (5%) met our marks. The highest step of one atom's removal didn't predict the measured activation energies of eight whole etches of Si and SiO₂, and missed our mark. Three of those, all by halogens or their atoms, had a stage for which no path to a stable product was found, and the other five were off by 0.8 eV on average (about 80%). These checks, and any counts of repeated searches, are from calculations in our DFT code, another code. The quickest 26 of 28 steps that were searched afresh in both codes had the same sort of outcome, though in one a search found only a part of the path. Their r²SCAN+rVV10 barriers and other energies differed by a mean 0.018 eV (under 2%), and by at most 0.05 eV but for two reaction energies (0.13 and 0.28 eV), whose searches probably found different products. The other 2 weren't compared. RPBE has no dispersion term, so can put a state that dispersion binds, as it does a large adsorbed molecule, far too high. The methods' agreement is therefore also counted without it. A value “on a cluster” is a hybrid's on the slab, corrected to the named method on a cluster that is cut from it, and so isn't independent of that hybrid's."]}, {"quantity": "the largest rise on the whole way from the reactants to the products, any desorption included, in eV", "methods_and_checks": ["Plane-wave PAW DFT on slabs in VASP 6.6.1, with no zero-point terms. A learned potential proposed the structures, r²SCAN+rVV10 converged them, and any other method is a single point on those. Where 17 saddles from the same search were set against experiments, mostly for small molecules on silicon and metals, r²SCAN+rVV10's energy from the gas was off by 0.38 eV on average (70% of their mean size), and too low in 16. Against seven measured activation energies of eliminations from silanes, halodisilanes and germanes in the gas, r²SCAN+rVV10 with zero-point terms was off by 0.18 eV on average (8%), and missed our mark on the changes between like reactions (0.28 eV off, or about 100% of their mean size). On those molecules ωB97M-V (7%) and CCSD(T) (5%) met our marks. The highest step of one atom's removal didn't predict the measured activation energies of eight whole etches of Si and SiO₂, and missed our mark. Three of those, all by halogens or their atoms, had a stage for which no path to a stable product was found, and the other five were off by 0.8 eV on average (about 80%). These checks, and any counts of repeated searches, are from calculations in our DFT code, another code. The quickest 26 of 28 steps that were searched afresh in both codes had the same sort of outcome, though in one a search found only a part of the path. Their r²SCAN+rVV10 barriers and other energies differed by a mean 0.018 eV (under 2%), and by at most 0.05 eV but for two reaction energies (0.13 and 0.28 eV), whose searches probably found different products. The other 2 weren't compared. RPBE has no dispersion term, so can put a state that dispersion binds, as it does a large adsorbed molecule, far too high. The methods' agreement is therefore also counted without it. A value “on a cluster” is a hybrid's on the slab, corrected to the named method on a cluster that is cut from it, and so isn't independent of that hybrid's."]}, {"quantity": "the saddle's energy from the gas, in eV", "methods_and_checks": ["Plane-wave PAW DFT on slabs in VASP 6.6.1, with no zero-point terms. A learned potential proposed the structures, r²SCAN+rVV10 converged them, and any other method is a single point on those. Where 17 saddles from the same search were set against experiments, mostly for small molecules on silicon and metals, r²SCAN+rVV10's energy from the gas was off by 0.38 eV on average (70% of their mean size), and too low in 16. Against seven measured activation energies of eliminations from silanes, halodisilanes and germanes in the gas, r²SCAN+rVV10 with zero-point terms was off by 0.18 eV on average (8%), and missed our mark on the changes between like reactions (0.28 eV off, or about 100% of their mean size). On those molecules ωB97M-V (7%) and CCSD(T) (5%) met our marks. The highest step of one atom's removal didn't predict the measured activation energies of eight whole etches of Si and SiO₂, and missed our mark. Three of those, all by halogens or their atoms, had a stage for which no path to a stable product was found, and the other five were off by 0.8 eV on average (about 80%). These checks, and any counts of repeated searches, are from calculations in our DFT code, another code. The quickest 26 of 28 steps that were searched afresh in both codes had the same sort of outcome, though in one a search found only a part of the path. Their r²SCAN+rVV10 barriers and other energies differed by a mean 0.018 eV (under 2%), and by at most 0.05 eV but for two reaction energies (0.13 and 0.28 eV), whose searches probably found different products. The other 2 weren't compared. RPBE has no dispersion term, so can put a state that dispersion binds, as it does a large adsorbed molecule, far too high. The methods' agreement is therefore also counted without it. A value “on a cluster” is a hybrid's on the slab, corrected to the named method on a cluster that is cut from it, and so isn't independent of that hybrid's."]}, {"quantity": "the adsorption energy, in eV", "methods_and_checks": ["Plane-wave PAW DFT on slabs in VASP 6.6.1, with no zero-point terms. A learned potential proposed the structures, r²SCAN+rVV10 converged them, and any other method is a single point on those. Where 17 saddles from the same search were set against experiments, mostly for small molecules on silicon and metals, r²SCAN+rVV10's energy from the gas was off by 0.38 eV on average (70% of their mean size), and too low in 16. Against seven measured activation energies of eliminations from silanes, halodisilanes and germanes in the gas, r²SCAN+rVV10 with zero-point terms was off by 0.18 eV on average (8%), and missed our mark on the changes between like reactions (0.28 eV off, or about 100% of their mean size). On those molecules ωB97M-V (7%) and CCSD(T) (5%) met our marks. The highest step of one atom's removal didn't predict the measured activation energies of eight whole etches of Si and SiO₂, and missed our mark. Three of those, all by halogens or their atoms, had a stage for which no path to a stable product was found, and the other five were off by 0.8 eV on average (about 80%). These checks, and any counts of repeated searches, are from calculations in our DFT code, another code. The quickest 26 of 28 steps that were searched afresh in both codes had the same sort of outcome, though in one a search found only a part of the path. Their r²SCAN+rVV10 barriers and other energies differed by a mean 0.018 eV (under 2%), and by at most 0.05 eV but for two reaction energies (0.13 and 0.28 eV), whose searches probably found different products. The other 2 weren't compared. RPBE has no dispersion term, so can put a state that dispersion binds, as it does a large adsorbed molecule, far too high. The methods' agreement is therefore also counted without it. A value “on a cluster” is a hybrid's on the slab, corrected to the named method on a cluster that is cut from it, and so isn't independent of that hybrid's."], "members": [{"member": "1 CH₂, bond to *O (a back bond)", "note": "Its own record lists a doubt.", "r²SCAN+rVV10": -1.4, "CCSD(T) on a cluster": -1.24, "HSE06-D3(BJ)": -1.27, "rev-vdW-DF2": -1.29, "RPBE": -0.71, "ωB97M-V on a cluster": -1.28}, {"member": "1 NH, bond to *O (a back bond)", "note": "Its own record lists a doubt.", "r²SCAN+rVV10": -1.34, "CCSD(T) on a cluster": -1.25, "HSE06-D3(BJ)": -1.27, "rev-vdW-DF2": -1.21, "RPBE": -0.74, "ωB97M-V on a cluster": -1.28}, {"member": "1 S, bond to *S (a back bond)", "note": "Its own record lists a doubt.", "r²SCAN+rVV10": -1.39, "HSE06-D3(BJ)": -1.26, "rev-vdW-DF2": -1.27, "RPBE": -0.69}, {"member": "2 CH₂, bond to *O (a back bond)", "note": "On its path the second molecule reacts by itself, and relays no proton, and the first only takes its place afterwards.", "r²SCAN+rVV10": -1.47, "CCSD(T) on a cluster": -1.32, "HSE06-D3(BJ)": -1.35, "rev-vdW-DF2": -1.37, "RPBE": -0.78, "ωB97M-V on a cluster": -1.35}, {"member": "2 NH, bond to *O (a back bond)", "note": "Its own record lists a doubt. Its path starts with one bond already parted, for which no saddle was located.", "r²SCAN+rVV10": -1.44, "CCSD(T) on a cluster": -1.28, "HSE06-D3(BJ)": -1.31, "rev-vdW-DF2": -1.34, "RPBE": -0.76, "ωB97M-V on a cluster": -1.32}], "agreement": {"margin": 0.03, "all methods but CCSD(T) on a cluster and RPBE and ωB97M-V on a cluster": {"on_each_member's_sign": {"agree": 5, "disagree": 0}, "on_each_pair's_order": {"agree": 6, "disagree": 0, "too_close_to_tell": 4}}, "all methods": {"on_each_member's_sign": {"agree": 5, "disagree": 0}, "on_each_pair's_order": {"agree": 5, "disagree": 1, "too_close_to_tell": 4}}, "HSE06-D3(BJ) against r²SCAN+rVV10": {"on_each_member's_sign": {"agree": 5, "disagree": 0}, "on_each_pair's_order": {"agree": 6, "disagree": 0, "too_close_to_tell": 4}, "mean_difference": 0.116, "mean_absolute_difference_as_percent_of_the_mean_size": 8.2, "mean_absolute_difference_in_changes_between_members_as_percent_of_their_mean_size": 41.9}, "rev-vdW-DF2 against r²SCAN+rVV10": {"on_each_member's_sign": {"agree": 5, "disagree": 0}, "on_each_pair's_order": {"agree": 8, "disagree": 0, "too_close_to_tell": 2}, "mean_difference": 0.112, "mean_absolute_difference_as_percent_of_the_mean_size": 8.0, "mean_absolute_difference_in_changes_between_members_as_percent_of_their_mean_size": 25.8}, "RPBE against r²SCAN+rVV10": {"on_each_member's_sign": {"agree": 5, "disagree": 0}, "on_each_pair's_order": {"agree": 5, "disagree": 1, "too_close_to_tell": 4}, "mean_difference": 0.672, "mean_absolute_difference_as_percent_of_the_mean_size": 47.7, "mean_absolute_difference_in_changes_between_members_as_percent_of_their_mean_size": 67.7}, "CCSD(T) on a cluster against r²SCAN+rVV10": {"on_each_member's_sign": {"agree": 4, "disagree": 0}, "on_each_pair's_order": {"agree": 3, "disagree": 0, "too_close_to_tell": 3}, "mean_difference": 0.14, "mean_absolute_difference_as_percent_of_the_mean_size": 9.9, "mean_absolute_difference_in_changes_between_members_as_percent_of_their_mean_size": 51.2}, "ωB97M-V on a cluster against r²SCAN+rVV10": {"on_each_member's_sign": {"agree": 4, "disagree": 0}, "on_each_pair's_order": {"agree": 4, "disagree": 0, "too_close_to_tell": 2}, "mean_difference": 0.105, "mean_absolute_difference_as_percent_of_the_mean_size": 7.4, "mean_absolute_difference_in_changes_between_members_as_percent_of_their_mean_size": 41.9}}}, {"quantity": "the reaction energy, in eV", "methods_and_checks": ["Plane-wave PAW DFT on slabs in VASP 6.6.1, with no zero-point terms. A learned potential proposed the structures, r²SCAN+rVV10 converged them, and any other method is a single point on those. Where 17 saddles from the same search were set against experiments, mostly for small molecules on silicon and metals, r²SCAN+rVV10's energy from the gas was off by 0.38 eV on average (70% of their mean size), and too low in 16. Against seven measured activation energies of eliminations from silanes, halodisilanes and germanes in the gas, r²SCAN+rVV10 with zero-point terms was off by 0.18 eV on average (8%), and missed our mark on the changes between like reactions (0.28 eV off, or about 100% of their mean size). On those molecules ωB97M-V (7%) and CCSD(T) (5%) met our marks. The highest step of one atom's removal didn't predict the measured activation energies of eight whole etches of Si and SiO₂, and missed our mark. Three of those, all by halogens or their atoms, had a stage for which no path to a stable product was found, and the other five were off by 0.8 eV on average (about 80%). These checks, and any counts of repeated searches, are from calculations in our DFT code, another code. The quickest 26 of 28 steps that were searched afresh in both codes had the same sort of outcome, though in one a search found only a part of the path. Their r²SCAN+rVV10 barriers and other energies differed by a mean 0.018 eV (under 2%), and by at most 0.05 eV but for two reaction energies (0.13 and 0.28 eV), whose searches probably found different products. The other 2 weren't compared. RPBE has no dispersion term, so can put a state that dispersion binds, as it does a large adsorbed molecule, far too high. The methods' agreement is therefore also counted without it. A value “on a cluster” is a hybrid's on the slab, corrected to the named method on a cluster that is cut from it, and so isn't independent of that hybrid's."], "members": [{"member": "1 CH₂, bond to *O (a back bond)", "note": "Its own record lists a doubt. It's to the lowest product found, which is at another bond or site than the path. The path's own is +0.09 eV in r²SCAN+rVV10.", "r²SCAN+rVV10": -0.43, "HSE06-D3(BJ)": -0.3, "rev-vdW-DF2": -0.33, "RPBE": -0.04}, {"member": "1 NH, bond to *O (a back bond)", "note": "Its own record lists a doubt. It's to the lowest product found, which is at another bond or site than the path. The path's own is +0.11 eV in r²SCAN+rVV10.", "r²SCAN+rVV10": -0.42, "HSE06-D3(BJ)": -0.28, "rev-vdW-DF2": -0.33, "RPBE": -0.05}, {"member": "1 S, bond to *S (a back bond)", "note": "Its own record lists a doubt.", "r²SCAN+rVV10": -0.2, "CCSD(T) on a cluster": -0.11, "HSE06-D3(BJ)": 0.0, "rev-vdW-DF2": 0.02, "RPBE": 0.62, "ωB97M-V on a cluster": -0.11}, {"member": "2 CH₂, bond to *O (a back bond)", "note": "On its path the second molecule reacts by itself, and relays no proton, and the first only takes its place afterwards.", "r²SCAN+rVV10": -0.17, "CCSD(T) on a cluster": -0.04, "HSE06-D3(BJ)": -0.03, "rev-vdW-DF2": -0.1, "RPBE": 0.17, "ωB97M-V on a cluster": -0.11}, {"member": "2 NH, bond to *O (a back bond)", "note": "Its own record lists a doubt. It's to the lowest product found. The path's own is -0.07 eV in r²SCAN+rVV10.", "r²SCAN+rVV10": -0.24, "HSE06-D3(BJ)": -0.1, "rev-vdW-DF2": -0.17, "RPBE": 0.09}], "agreement": {"margin": 0.03, "all methods but RPBE and CCSD(T) on a cluster and ωB97M-V on a cluster": {"on_each_member's_sign": {"agree": 3, "disagree": 0, "too_close_to_tell": 2}, "on_each_pair's_order": {"agree": 8, "disagree": 0, "too_close_to_tell": 2}}, "all methods": {"on_each_member's_sign": {"agree": 2, "disagree": 3}, "on_each_pair's_order": {"agree": 8, "disagree": 1, "too_close_to_tell": 1}}, "HSE06-D3(BJ) against r²SCAN+rVV10": {"on_each_member's_sign": {"agree": 3, "disagree": 0, "too_close_to_tell": 2}, "on_each_pair's_order": {"agree": 8, "disagree": 0, "too_close_to_tell": 2}, "mean_difference": 0.15, "mean_absolute_difference_as_percent_of_the_mean_size": 51.4, "mean_absolute_difference_in_changes_between_members_as_percent_of_their_mean_size": 18.9}, "rev-vdW-DF2 against r²SCAN+rVV10": {"on_each_member's_sign": {"agree": 4, "disagree": 0, "too_close_to_tell": 1}, "on_each_pair's_order": {"agree": 8, "disagree": 0, "too_close_to_tell": 2}, "mean_difference": 0.11, "mean_absolute_difference_as_percent_of_the_mean_size": 37.7, "mean_absolute_difference_in_changes_between_members_as_percent_of_their_mean_size": 44.6}, "RPBE against r²SCAN+rVV10": {"on_each_member's_sign": {"agree": 2, "disagree": 3}, "on_each_pair's_order": {"agree": 8, "disagree": 0, "too_close_to_tell": 2}, "mean_difference": 0.45, "mean_absolute_difference_as_percent_of_the_mean_size": 154.1, "mean_absolute_difference_in_changes_between_members_as_percent_of_their_mean_size": 139.2}, "CCSD(T) on a cluster against r²SCAN+rVV10": {"on_each_member's_sign": {"agree": 2, "disagree": 0}, "on_each_pair's_order": {"agree": 0, "disagree": 0, "too_close_to_tell": 1}, "mean_difference": 0.11, "mean_absolute_difference_as_percent_of_the_mean_size": 59.5, "mean_absolute_difference_in_changes_between_members_as_percent_of_their_mean_size": null}, "ωB97M-V on a cluster against r²SCAN+rVV10": {"on_each_member's_sign": {"agree": 2, "disagree": 0}, "on_each_pair's_order": {"agree": 0, "disagree": 0, "too_close_to_tell": 1}, "mean_difference": 0.075, "mean_absolute_difference_as_percent_of_the_mean_size": 40.5, "mean_absolute_difference_in_changes_between_members_as_percent_of_their_mean_size": null}}}]}